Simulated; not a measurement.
{"formula": "Hf2ON2", "space_group": "P1", "property": "point defect", "of": {"defect": "N vacancy", "site": ["N", "1a", 0.9758, 0.2032, 0.9232]}, "method": {"name": "HSE06 supercell at one k-point, with the atoms held where r²SCAN left them after a search in PBEsol, and corrected for its size", "program": "VASP 6.6.1, with our DFT code for the band gap and the permittivities, and pydefect 0.10.1 for the correction", "known_error": "Seven anion vacancies' levels were 0.5 eV from measured ones on average."}, "notes": ["VASP then ran HSE06 on three of the defect's structures and on the perfect cell, with the atoms held. Those are the states that were stable in r²SCAN or might become so, and the hybrid hasn't tested any other charge. The valence-band top is the perfect cell's highest level, moved by r²SCAN's step from its k-point to the true top, and the gap of 3.2 eV is HSE06's by our DFT code. These values leave out spin–orbit coupling, which hardly changes the ground state's gap.", "The remaining notes are on the crystal's structure and ground state.", "The gap in r²SCAN is typically 20 to 30% too narrow, by our tests."], "caution": "Some of these results are doubtful; see the notes after them.", "structure": {"cell": {"a": 8.689, "b": 8.705, "c": 8.704, "alpha": 109.6, "beta": 109.45, "gamma": 109.24}, "sites": [["Hf", "1a", 0, 0, 0], ["Hf", "1a", 0.0036, 0.509, 0.5024], ["Hf", "1a", 0.0485, 0.2622, 0.7332], ["Hf", "1a", 0.2193, 0.4714, 0.1884], ["Hf", "1a", 0.2426, 0.21, 0.4716], ["Hf", "1a", 0.2614, 0.7278, 0.9696], ["Hf", "1a", 0.2842, 0.9717, 0.7633], ["Hf", "1a", 0.4716, 0.1842, 0.2251], ["Hf", "1a", 0.4976, 0.427, 0.9391], ["Hf", "1a", 0.5028, 0.9376, 0.4332], ["Hf", "1a", 0.5329, 0.755, 0.7152], ["Hf", "1a", 0.7135, 0.4679, 0.6879], ["Hf", "1a", 0.7543, 0.712, 0.4826], ["Hf", "1a", 0.7638, 0.2411, 0.983], ["Hf", "1a", 0.7929, 0.9817, 0.2628], ["Hf", "1a", 0.966, 0.6921, 0.2267], ["O", "1a", 0.2181, 0.737, 0.2147], ["O", "1a", 0.2675, 0.2728, 0.2509], ["O", "1a", 0.4764, 0.4942, 0.7071], ["O", "1a", 0.5198, 0.995, 0.7045], ["O", "1a", 0.7063, 0.6915, 0.2039], ["O", "1a", 0.7351, 0.9845, 0.0087], ["O", "1a", 0.7841, 0.9939, 0.5165], ["O", "1a", 0.9798, 0.4867, 0.7519], ["N", "1a", 0.0088, 0.2545, 0.4631], ["N", "1a", 0.023, 0.7732, 0.5079], ["N", "1a", 0.0232, 0.9498, 0.2317], ["N", "1a", 0.2067, 0.9504, 0.9643], ["N", "1a", 0.2442, 0.1803, 0.7019], ["N", "1a", 0.2885, 0.71, 0.7361], ["N", "1a", 0.2988, 0.4987, 0.9874], ["N", "1a", 0.4777, 0.6789, 0.4401], ["N", "1a", 0.4879, 0.1847, 0.4888], ["N", "1a", 0.5248, 0.9567, 0.2013], ["N", "1a", 0.5279, 0.2348, 0.0209], ["N", "1a", 0.7202, 0.4496, 0.4306], ["N", "1a", 0.7634, 0.4649, 0.9413], ["N", "1a", 0.7921, 0.7531, 0.7483], ["N", "1a", 0.9758, 0.2032, 0.9232], ["N", "1a", 0.9959, 0.4529, 0.2464]], "relaxed_in": "r²SCAN", "starting_structure": "a calculated one from the Materials Project"}, "values": {"host_band_gap_eV": 3.17, "stable_charges": [3, 2, 1, 0], "further_charges_may_be_stable": true, "transition_levels": [{"charges": "+3/+2", "above_valence_band_eV": 1.31, "below_conduction_band_eV": 1.86}, {"charges": "+2/+1", "above_valence_band_eV": 1.88, "below_conduction_band_eV": 1.28}, {"charges": "+1/0", "above_valence_band_eV": null, "below_conduction_band_eV": null}]}, "ground_state": {"method": "r²SCAN", "program": "our DFT code", "energy_above_hull_meV_per_atom": 0, "magnetic_order": "none"}, "notes_on_the_results": {"notes": ["Charges from +3 to +1 were calculated, in a supercell of 80 atoms whose images lie 10.0 Å apart. There, at one mean-value k-point, away from Γ, VASP relaxed seven defect structures with PBEsol, and then, with r²SCAN, the best at each charge that the defect held. A relaxation stops, often at its first step in the second functional, once it is predicted to gain under 4 meV more in the first or 8 meV in the second, and that gain is counted. One that runs out of steps may have up to 50 meV left. The size correction (after Kumagai and Oba) uses a static permittivity of 23 to 25 by axis. Of three sites it is on the one that is lowest at a charge of +3, by 0.13 and 0.47 eV in PBEsol. Its other charges were started only there, and on another site its levels may differ. Of the 16 sites that N has, only three were calculated.", "As the Fermi level rises through the gap, the defect's charge seems to go from +3 to +2, then +1, then 0. (+3/+2) lies 1.31 eV above the valence-band top and 1.86 eV below the conduction-band bottom. (+2/+1) lies 1.88 eV above the valence-band top and 1.28 eV below the conduction-band bottom. (+1/0) isn't settled: at a charge of 0, its electron might trap itself in so polar a crystal, and no distortion that would trap it was calculated. It isn't known whether the defect can turn negative.", "Counting from the valence-band top, the study from r²SCAN's energies, in the same gap, has (+3/+2) at 1.24 eV; (+2/+1) at 1.86 eV; (+1/0) not settled.", "At a charge of +3, its 4 nearest Hf (at first 2.11 to 2.27 Å away) move about 0.25 Å outwards. At a charge of +2, with one unpaired electron and 56% of the atoms' spin on three Hf, its 4 nearest Hf (at first 2.11 to 2.27 Å away) move about 0.15 Å outwards. At a charge of +1, its 4 nearest Hf (at first 2.11 to 2.27 Å away) move about 0.05 Å outwards.", "The study in r²SCAN has these doubts, which the hybrid hasn't tested. With the Fermi level at the valence-band top, O on N's site and a distant vacancy of O together cost 0.9 eV less, so there this vacancy may turn into such a pair. A separate search, for the crystal's doping limits, found this defect lower, with a formation energy at the valence-band top of 5.99 eV at a charge of −1, though perhaps on another site. So a stable charge or a level may be missing or wrong here.", "HSE06 often makes so wide a gap too narrow, by a few tenths of an eV or, in the widest, by over 2 eV, so levels may lie further from one edge or both than is given, and one just inside the true gap may be missed.", "Another form of this crystal is 2 meV per atom lower, so this one may be unstable to a distortion that this supercell can't hold."]}, "run_times": {"this_property": ["Our DFT code, r²SCAN single point (40 atoms, 3×3×3 k-mesh): 23 s on 16 vCPUs (AMD EPYC).", "Our DFT code, HSE06 single point with band energies (40 atoms, 3×3×3 k-mesh, bands at 1 k-point): 13 min on 32 vCPUs (Intel Xeon).", "Our DFT code, r²SCAN single point with band energies (40 atoms, 48 k-points, bands at 4 k-points): 51 s on 16 vCPUs (AMD EPYC).", "Our DFT code, r²SCAN DFPT Γ-point phonons, permittivity and Born charges with their ground state (40 atoms, 3×3×3 k-mesh, further k-points of its own for the field's response): 11 min on 16 vCPUs (AMD EPYC).", "pydefect, finite-size charge corrections, 13 runs: 2 to 4 s each on 4 vCPUs, summing to 32 s.", "Its runs, timed or not, include those on the perfect crystal, and the semilocal search for the defect's structures."]}}